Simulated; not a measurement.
{"material": "amorphous SiO₂/largely crystalline HfO₂ with an oxide layer of 75% Po and 25% Ga", "family": "dipole layers between amorphous silica and largely crystalline hafnia", "design": {"dopant": "Po", "codopant": "Ga", "share": 25}, "added_cations_1e14_per_cm2": {"Ga": 1.81, "Po": 5.44}, "method": "Learned potentials made this structure. NEP89 quenched the two films, and PET-MAD relaxed them, and then, with every mass set to 25 u, melted the middle of the stack at 5000 K, held it at 3200 K for 4.5 ps, cooled it to 1400 K in 9 ps and then to 100 K, and relaxed it. r²SCAN at 500 eV (PAW, Γ point, dipole correction) then relaxed it for up to 12 steps, towards 0.12 eV/Å. Atoms tagged 0 stayed where the potentials put them, and those tagged 2 moved as one body. The undoped stacks' and crystalline oxides' values were calculated beforehand in the DFT code, with the same PAW files. A threshold shift is the vacuum step of a blank, which is the same stack with a layer of HfO₂, less this stack's.", "check_against_measurements": "This method missed its check: for six elements, differences between mean shifts were 0.32 V off, where 0.25 was allowed and predicting no change gives 0.44. That supports a large change's direction, and not its size. The other quantities are unchecked. No measured shift was compared for Ga. No measured shift was compared for Po.", "limits": "There is no silicon channel, gate metal or fixed charge, and the layer was put at the interface by hand. The potentials have no explicit long-range electrostatics. PET-MAD's energies favour large dipoles more than r²SCAN's do, so it probably exaggerates differences between layers. The slab's free faces can set its gap. The melt's height is fixed by an assumed volume for each oxide, which the added thickness mostly repeats.", "note": "This is one small glass. Its step scatters from glass to glass by 0.6 to 1.2 V, depending on the layer, so only the mean of many is a prediction. A state's shares are as the DFT code divides it among the atoms, and another division would give other shares.", "zero_of_the_shifts": "The blank only adds HfO₂ to HfO₂, which should shift nothing, yet its vacuum step lies 0.26 ± 0.05 V from that of the stack with no layer, for an unknown cause. So the zero of these shifts is unsure by about that much, and those from the blank were mostly more negative than the measured ones.", "threshold_shift_of_all_cells_V": {"mean": -0.705, "standard_error": 0.066, "cells": 123, "mean_from_the_stack_with_no_layer": -0.446}, "r2SCAN": {"vacuum_step_hafnia_less_silica_eV": -0.852, "slab_gap_eV": 3.352, "highest_filled_state_shares": {"Si": 0.0, "O": 0.95, "Hf": 0.05, "Po": 0.0, "Ga": 0.0}, "lowest_empty_state_shares": {"Si": 0.01, "O": 0.48, "Hf": 0.08, "Po": 0.43, "Ga": 0.0}, "threshold_shift_V": -1.17, "largest_force_left_eV_per_angstrom": 0.051, "dopants": {"Ga": {"effective_coordination_number": 3.89, "oxygen_bond_angstrom": 1.839, "share_of_its_oxygens_on_Si": 0.29, "share_of_its_oxygens_on_Hf": 0.57}, "Po": {"effective_coordination_number": 3.93, "oxygen_bond_angstrom": 2.096, "share_of_its_oxygens_on_Si": 0.42, "share_of_its_oxygens_on_Hf": 0.62}}, "Si_O_Si_bridges": 42, "oxygens_on_one_Si": 12, "O_O_bonds": 0}, "structure_from_the_learned_potentials": {"cell_angstrom": [10.5, 10.5, 30.0], "elements": "Si O Si O Si O Si Si O O O Si O Si O O O Si O O O O Si O Si O O O O Si O O O O O O Si Si Si Si Si O O O O O Si O O O O O O O O O Si O O O Si Si O O O Si O Si O O Si Si O O Hf Hf O O Hf O Hf O O O O Hf Hf O Hf O Hf O O Hf O O O O O Hf O Hf O O O O Hf O O O O Hf O O Hf O O Hf Hf O O Hf O Hf Hf O Hf O O O Hf O O O Hf O O O O O O Hf Hf O O Po O Po O Po Po Po O Po O Ga O O Ga O O O O O O O O", "tags": "01010000111111011111110110011001001011101000011110000010000101001101001012122112212112211222111221112121111122121111221112221212122122122212122211111111111111111111111", "positions_angstrom": [[3.743, 9.258, 7.586], [4.273, 0.886, 10.793], [0.996, 9.025, 6.744], [3.263, 3.271, 11.214], [5.669, 6.847, 7.752], [3.729, 0.395, 7.8], [1.188, 6.043, 6.425], [9.689, 3.949, 6.194], [5.169, 5.295, 12.46], [2.949, 0.018, 12.926], [0.206, 10.457, 12.771], [8.74, 1.321, 9.646], [1.326, 7.306, 10.324], [2.423, 4.003, 12.382], [6.398, 7.084, 9.177], [8.305, 9.372, 12.998], [3.181, 1.594, 16.532], [6.292, 4.307, 11.912], [0.289, 4.519, 10.178], [8.972, 0.091, 10.7], [0.121, 6.688, 19.226], [10.361, 6.105, 12.23], [3.985, 4.706, 6.546], [8.398, 1.39, 12.907], [2.015, 4.302, 15.285], [5.349, 4.508, 5.621], [6.988, 3.467, 7.454], [8.86, 2.691, 10.463], [1.714, 8.592, 19.921], [10.188, 5.199, 8.859], [9.614, 4.097, 7.821], [0.965, 3.255, 12.424], [8.946, 6.193, 9.144], [3.477, 3.138, 6.785], [8.899, 7.09, 14.041], [4.702, 2.614, 8.867], [4.471, 0.135, 12.219], [7.962, 7.802, 12.957], [4.453, 2.456, 10.453], [4.295, 1.884, 7.482], [6.937, 1.857, 13.472], [2.595, 9.152, 6.437], [4.532, 5.652, 7.797], [8.241, 4.316, 5.488], [0.747, 9.041, 8.355], [5.804, 3.091, 11.007], [1.256, 6.775, 11.858], [7.94, 7.503, 11.342], [2.407, 5.627, 12.091], [8.18, 1.117, 6.45], [0.695, 7.567, 6.078], [9.844, 1.242, 8.46], [0.072, 10.287, 6.256], [0.232, 5.026, 5.608], [1.666, 9.858, 10.706], [2.716, 5.594, 6.021], [6.854, 4.629, 6.303], [5.634, 1.477, 6.67], [7.288, 1.22, 8.861], [5.572, 1.08, 12.992], [9.772, 1.103, 6.808], [9.13, 0.06, 12.319], [5.046, 8.304, 7.249], [3.22, 8.6, 8.979], [7.357, 5.106, 10.937], [7.649, 6.509, 10.099], [6.85, 6.189, 6.813], [1.722, 8.69, 9.592], [0.929, 5.877, 8.036], [10.278, 2.436, 6.01], [1.61, 9.773, 12.322], [7.044, 1.832, 7.365], [9.999, 9.944, 18.669], [3.065, 3.022, 22.499], [5.838, 1.17, 19.36], [1.816, 6.514, 24.085], [5.919, 4.769, 24.509], [9.879, 7.724, 16.504], [2.883, 10.103, 20.418], [0.67, 4.765, 24.512], [1.817, 3.017, 24.085], [4.418, 1.258, 20.86], [8.314, 3.016, 22.5], [7.942, 7.877, 18.629], [8.824, 5.244, 16.025], [9.728, 8.264, 22.981], [7.066, 3.017, 24.086], [1.934, 4.569, 19.917], [4.007, 6.455, 16.982], [0.672, 8.265, 24.506], [4.479, 8.269, 22.981], [5.593, 10.018, 22.696], [4.214, 6.363, 19.146], [5.822, 4.779, 19.43], [6.587, 9.839, 20.045], [0.671, 1.267, 24.508], [8.313, 6.52, 22.499], [9.477, 1.286, 20.864], [4.502, 4.455, 20.899], [5.67, 8.083, 19.49], [3.112, 4.77, 24.457], [8.78, 6.48, 20.191], [0.342, 6.513, 22.696], [9.792, 3.075, 18.355], [4.266, 8.469, 20.86], [9.329, 8.306, 20.9], [8.667, 10.066, 20.147], [2.248, 7.062, 17.782], [0.344, 3.017, 22.695], [3.063, 10.016, 22.498], [4.15, 7.202, 15.118], [9.729, 4.765, 22.982], [1.99, 1.357, 19.941], [6.606, 6.49, 20.262], [3.058, 3.036, 20.375], [6.911, 1.658, 15.045], [8.363, 1.27, 24.457], [1.815, 10.015, 24.082], [0.543, 8.394, 18.065], [7.855, 1.058, 18.804], [7.558, 9.568, 16.26], [9.729, 1.267, 22.982], [5.921, 1.267, 24.511], [7.065, 6.518, 24.084], [8.68, 3.025, 20.206], [3.113, 8.267, 24.456], [2.235, 6.522, 19.823], [3.113, 1.269, 24.45], [7.151, 2.987, 17.173], [8.36, 4.768, 24.454], [4.479, 4.768, 22.982], [6.683, 2.94, 20.129], [8.364, 8.268, 24.457], [8.313, 10.018, 22.5], [7.801, 0.964, 16.709], [5.592, 3.017, 22.697], [3.064, 6.517, 22.499], [5.922, 8.27, 24.508], [9.719, 1.18, 16.247], [0.34, 10.016, 22.696], [5.434, 7.954, 17.463], [4.481, 1.267, 22.98], [7.067, 10.017, 24.086], [5.592, 6.519, 22.694], [6.508, 7.47, 13.657], [7.663, 7.623, 16.604], [3.198, 4.613, 16.376], [4.575, 7.259, 13.099], [4.168, 10.099, 18.783], [5.061, 3.07, 16.586], [0.746, 1.775, 17.379], [9.702, 4.05, 11.836], [4.534, 2.983, 18.659], [3.786, 10.186, 16.735], [2.867, 3.812, 13.95], [10.061, 6.314, 15.213], [6.982, 3.482, 13.15], [7.957, 4.88, 18.959], [8.585, 4.148, 17.367], [1.793, 9.826, 17.16], [9.525, 4.713, 20.915], [5.641, 0.976, 17.288], [5.014, 9.136, 12.092], [0.964, 3.233, 15.92], [5.542, 5.076, 17.353], [1.197, 5.647, 14.915], [1.641, 8.153, 12.728]]}, "structure_after_r2SCAN": {"cell_angstrom": [10.5, 10.5, 30.0], "elements": "Si O Si O Si O Si Si O O O Si O Si O O O Si O O O O Si O Si O O O O Si O O O O O O Si Si Si Si Si O O O O O Si O O O O O O O O O Si O O O Si Si O O O Si O Si O O Si Si O O Hf Hf O O Hf O Hf O O O O Hf Hf O Hf O Hf O O Hf O O O O O Hf O Hf O O O O Hf O O O O Hf O O Hf O O Hf Hf O O Hf O Hf Hf O Hf O O O Hf O O O Hf O O O O O O Hf Hf O O Po O Po O Po Po Po O Po O Ga O O Ga O O O O O O O O", "tags": "01010000111111011111110110011001001011101000011110000010000101001101001012122112212112211222111221112121111122121111221112221212122122122212122211111111111111111111111", "positions_angstrom": [[3.743, 9.258, 7.586], [4.301, 0.936, 10.831], [0.996, 9.025, 6.744], [3.282, 3.331, 11.181], [5.669, 6.847, 7.752], [3.729, 0.395, 7.8], [1.188, 6.043, 6.425], [9.689, 3.949, 6.194], [5.147, 5.38, 12.382], [2.911, 0.083, 12.93], [0.153, 10.47, 12.76], [8.738, 1.365, 9.634], [1.265, 7.351, 10.339], [2.471, 4.081, 12.361], [6.398, 7.084, 9.177], [8.136, 9.52, 12.927], [3.561, 1.89, 16.504], [6.28, 4.388, 11.89], [0.303, 4.564, 10.191], [8.97, 0.144, 10.687], [0.533, 7.006, 19.183], [10.384, 6.102, 12.31], [3.985, 4.706, 6.546], [8.391, 1.506, 12.865], [2.313, 4.576, 15.261], [5.349, 4.508, 5.621], [6.988, 3.467, 7.454], [8.891, 2.739, 10.435], [2.107, 8.929, 19.837], [10.188, 5.199, 8.859], [9.614, 4.097, 7.821], [1.013, 3.332, 12.452], [8.946, 6.193, 9.144], [3.477, 3.138, 6.785], [9.102, 7.457, 14.032], [4.702, 2.614, 8.867], [4.453, 0.225, 12.278], [8.033, 7.911, 12.916], [4.475, 2.5, 10.454], [4.295, 1.884, 7.482], [6.932, 1.966, 13.463], [2.595, 9.152, 6.437], [4.532, 5.652, 7.797], [8.241, 4.316, 5.488], [0.747, 9.041, 8.355], [5.835, 3.144, 10.989], [1.249, 6.814, 11.871], [8.056, 7.576, 11.3], [2.427, 5.695, 12.034], [8.18, 1.117, 6.45], [0.695, 7.567, 6.078], [9.844, 1.242, 8.46], [0.072, 10.287, 6.256], [0.232, 5.026, 5.608], [1.672, 9.889, 10.706], [2.716, 5.594, 6.021], [6.854, 4.629, 6.303], [5.634, 1.477, 6.67], [7.288, 1.22, 8.861], [5.531, 1.2, 13.056], [9.772, 1.103, 6.808], [9.085, 0.141, 12.3], [5.046, 8.304, 7.249], [3.22, 8.6, 8.979], [7.393, 5.178, 10.973], [7.673, 6.554, 10.098], [6.85, 6.189, 6.813], [1.718, 8.712, 9.596], [0.929, 5.877, 8.036], [10.278, 2.436, 6.01], [1.582, 9.818, 12.322], [7.044, 1.832, 7.365], [10.433, 10.288, 18.568], [3.469, 3.345, 22.43], [6.237, 1.47, 19.32], [2.22, 6.837, 24.016], [6.323, 5.091, 24.44], [10.264, 7.995, 16.418], [3.27, 10.428, 20.359], [1.073, 5.088, 24.443], [2.22, 3.339, 24.016], [4.806, 1.566, 20.791], [8.718, 3.338, 22.431], [8.38, 8.209, 18.556], [9.171, 5.533, 15.946], [10.132, 8.587, 22.912], [7.47, 3.34, 24.017], [2.349, 4.897, 19.863], [4.375, 6.739, 16.946], [1.076, 8.588, 24.437], [4.882, 8.591, 22.912], [5.997, 10.341, 22.627], [4.61, 6.669, 19.096], [6.22, 5.102, 19.357], [6.988, 10.138, 19.979], [1.075, 1.59, 24.439], [8.717, 6.842, 22.43], [9.874, 1.601, 20.784], [4.916, 4.772, 20.83], [6.037, 8.404, 19.417], [3.516, 5.093, 24.388], [9.179, 6.808, 20.132], [0.746, 6.836, 22.627], [10.196, 3.354, 18.335], [4.643, 8.775, 20.79], [9.739, 8.634, 20.821], [9.077, 10.38, 20.06], [2.645, 7.365, 17.751], [0.748, 3.34, 22.626], [3.467, 10.339, 22.429], [4.357, 7.599, 15.113], [10.133, 5.087, 22.913], [2.404, 1.687, 19.804], [7.004, 6.819, 20.169], [3.467, 3.363, 20.314], [6.977, 1.801, 15.035], [8.767, 1.593, 24.388], [2.219, 10.338, 24.014], [0.942, 8.679, 17.984], [8.248, 1.34, 18.703], [7.944, 9.844, 16.195], [10.133, 1.59, 22.913], [6.325, 1.589, 24.442], [7.469, 6.84, 24.015], [9.077, 3.353, 20.175], [3.517, 8.59, 24.387], [2.643, 6.851, 19.809], [3.517, 1.591, 24.382], [7.567, 3.289, 17.001], [8.764, 5.091, 24.385], [4.882, 5.091, 22.913], [7.086, 3.243, 20.036], [8.768, 8.59, 24.388], [8.717, 10.341, 22.431], [8.129, 1.256, 16.631], [5.996, 3.34, 22.628], [3.468, 6.84, 22.43], [6.326, 8.592, 24.439], [10.032, 1.536, 16.156], [0.744, 10.338, 22.627], [5.825, 8.234, 17.382], [4.885, 1.59, 22.911], [7.471, 10.34, 24.018], [5.996, 6.842, 22.625], [6.628, 7.392, 13.573], [8.066, 7.919, 16.566], [3.603, 4.933, 16.211], [4.658, 7.354, 13.123], [4.549, 10.354, 18.717], [5.425, 3.342, 16.561], [1.037, 2.014, 17.367], [9.746, 4.06, 11.831], [4.911, 3.301, 18.616], [4.162, 10.489, 16.682], [3.008, 3.938, 13.899], [10.367, 6.605, 15.086], [6.964, 3.59, 13.149], [8.362, 5.186, 18.875], [8.994, 4.424, 17.298], [2.197, 10.074, 17.039], [9.921, 5.041, 20.845], [6.007, 1.295, 17.297], [5.033, 9.234, 12.218], [1.311, 3.58, 16.049], [5.919, 5.366, 17.295], [1.513, 5.921, 14.839], [1.631, 8.201, 12.734]]}, "run_times": ["melt and quench of 2 cells with the learned potential PET-MAD, 64 runs (167 atoms): 2,151 to 11,276 s each on 4 vCPUs (AMD EPYC, Intel Xeon).", "r²SCAN relaxation, 127 runs (167 atoms): 520 to 3,984 s each on 16 vCPUs (AMD EPYC, Intel Xeon).", "HSE06 single point, 4 runs (167 atoms): 663 to 1,108 s each on 16 vCPUs (AMD EPYC, Intel Xeon)."]}